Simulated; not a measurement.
{"step": "CH2CCHC* → CHCCHC* + H*", "face": "Ru(0001)", "about": "Part of a network of reactions for the thermal atomic layer deposition of Ru on itself. The slab was cut from the crystal at rev-vdW-DF2's lattice (a = 2.711, c = 4.276 Å), and is 6.4 Å thick, with its lowest 50% of atoms held. In rev-vdW-DF2's tests of this slab with Cl, CO and an adatom, a finer k-mesh than the energies' moved an energy of adsorption by up to 0.01 eV (0.5%), a wider cell (where the site was the same) by 0.01 eV (0.6%), and more held layers by 0.07 eV (3.3%), where the percentages are of those energies' mean size.", "method": "Plane-wave PAW DFT in our DFT code. rev-vdW-DF2 made the structures and vibrations, from starts that learned potentials proposed, and r²SCAN+rVV10, optB88-vdW and RPBE are single points on those structures. optB88-vdW is close kin to rev-vdW-DF2, so their agreement shows little, and RPBE has no dispersion, so it binds large fragments too weakly. A star marks what is adsorbed. Each fragment is alone in its cell on a clean face, where a film that grows is crowded and rough. Energies are electronic, with no zero-point energy unless they say so. The slab is Ru64, with its lowest 32 atoms held, in a cell of 1.02 nm² by 22.5 Å, with a dipole correction. Its k-mesh is 2×2 shifted for structures and 3×3 shifted for energies, which are extrapolated from a Gaussian smearing of 0.2 eV. Each energy had a search for lower electronic states. rev-vdW-DF2's also tested for a magnet, and the other methods have spin only where it found one. Wavenumbers are with the slab held still, so by the reduced mass the stretch of a bond to one of its atoms is too low, by up to about half where that atom is much the lighter. Reactants and products are each at their lowest found, and apart, from runs that aren't among those timed here. Atoms count as bonded within 1.22 times the sum of their covalent radii plus 0.1 Å, and hollows of different stacking aren't told apart.", "search": "The learned potential PET-MAD began 18 scans and 40 guesses with the bonds half made, and refined the lowest, which it also tried at 24 other places. Another learned potential climbed from 32 copies of the lowest tops. DFT tried 2 of the lowest paths, and a lower one may exist. Moves between sites and conformers are taken to be faster than the step. One calculator jumped between all these structures, which is the likely cause of any warning on its trajectory's energy.", "known_errors": ["Against 15 barriers of small molecules on Ru, Rh, Ir and NiAl, derived from measurements (three are those of functionals that match molecular beams, one of them RPBE), the mean absolute error was 0.41 eV (46% of the mean size) in rev-vdW-DF2, 0.50 (55%) in r²SCAN+rVV10, 0.35 (39%) in optB88-vdW and 0.16 (18%) in RPBE. On average rev-vdW-DF2 put the 7 from the gas 0.56 eV (77%) too low, the 5 splittings on the surface 0.29 eV (31%) too low and the 3 recombinations 0.28 eV (22%) too high. In rev-vdW-DF2, 29 differences between them of over 0.2 eV (0.87 on average) were 58% off, and 86% had the right sign. So rev-vdW-DF2 missed our pass mark (0.2 eV and 25%, with differences under 50% off and 85% right in sign). RPBE met it. Trends between faces are barely tested. No measured case had a halogen, a precursor or a large ligand, or was on Mo or a silicide.", "A random 162 steps were searched again on PET-MAD alone, about three times as hard and from another seed. In rev-vdW-DF2 its top was over 0.1 eV lower (about 14% of a typical barrier) in 24, and that much higher in 11. Only 10 of the lower ones were converged saddles that lead to the products, and those were at most 0.5 eV lower.", "As a test of the program alone, VASP made r²SCAN+rVV10 single points on the same structures for 1099 steps of smaller fragments without spin. Its barriers differed from our DFT code's by a mean 0.004 eV (0.6% of their mean size), and by at most 0.03."], "outcome": "The top is a saddle that was converged on DFT's forces, with a negative curvature along its mode. DFT relaxations from its two sides gave the structures before and after it. Those could stop at 0.05 eV/Å, so either may be a shelf and no true minimum.", "top_above_the_reactants_eV": {"rev-vdW-DF2": 0.44, "r²SCAN+rVV10": 0.4, "optB88-vdW": 0.54, "RPBE": 0.51, "range": "0.14 eV, 30% of their mean size (0.14 eV without RPBE)"}, "reaction_energy_eV": {"rev-vdW-DF2": -0.27, "r²SCAN+rVV10": -0.35, "optB88-vdW": -0.16, "RPBE": -0.19, "range": "0.19 eV, 78% of their mean size (0.19 eV without RPBE)", "signs": "agree"}, "rates": {"about": "By transition-state theory, at kT/h over the highest in free energy of the top and the two sides, with no tunnelling, diffusion or count of equivalent paths. Where two fragments meet, a constant is per site, and is to be multiplied by both coverages. The adsorbate's atoms vibrate harmonically on a rigid slab, with imaginary modes and those under 50 cm⁻¹ raised to that, which understates the entropy of what is loosely bound.", "°C": [200, 300, 400], "forward": {"rev-vdW-DF2_zero_point_change_to_the_top_eV": -0.14, "rev-vdW-DF2_prefactor_over_the_top_at_300_°C_per_s": "9.5e+12", "log10_rate_constant_per_s": {"rev-vdW-DF2": [9.7, 10.4, 10.8], "r²SCAN+rVV10": [10.1, 10.7, 11.1], "optB88-vdW": [8.7, 9.5, 10.1], "RPBE": [9.0, 9.8, 10.3], "range": [1.4, 1.2, 1.0], "range_without_RPBE": [1.4, 1.2, 1.0]}}, "backward": {"rev-vdW-DF2_zero_point_change_to_the_top_eV": 0.0, "rev-vdW-DF2_prefactor_over_the_top_at_300_°C_per_s": "1.0e+13", "log10_rate_constant_per_s": {"rev-vdW-DF2": [5.5, 6.8, 7.8], "r²SCAN+rVV10": [5.0, 6.4, 7.5], "optB88-vdW": [5.5, 6.9, 7.8], "RPBE": [5.6, 6.9, 7.9], "range": [0.6, 0.5, 0.4], "range_without_RPBE": [0.5, 0.5, 0.3]}}}, "in_rev-vdW-DF2": {"apart": {"CH2CCHC*": "C to 3 Ru; C to 1 Ru (×2); C to 2 Ru", "CHCCHC*": "C to 3 Ru; C to 1 Ru; C to 2 Ru (×2)", "H*": "H to 3 Ru"}, "along_the_path": {"before": {"eV_against_the_top_on_the_structures_mesh": -0.17, "parting_C5–H6_Å": 1.16, "bonded": "C to 3 Ru; C to 1 Ru; C to 2 Ru (×2); H to 1 Ru"}, "top": {"eV_against_the_top_on_the_structures_mesh": 0.0, "parting_C5–H6_Å": 1.51, "bonded": "C to 3 Ru; C to 1 Ru; C to 2 Ru (×2); H to 1 Ru"}, "after": {"eV_against_the_top_on_the_structures_mesh": -0.7, "parting_C5–H6_Å": 2.73, "bonded": "C to 3 Ru; C to 1 Ru; C to 2 Ru (×2); H to 3 Ru"}}, "at_the_top": {"bonds_to_the_slab_Å": {"C1–Ru(s)": [1.99, 2.01, 2.1], "C2–Ru(s)": [2.22], "C4–Ru(s)": [2.06, 2.18], "C5–Ru(s)": [2.08, 2.29], "H6–Ru(s)": [1.69]}, "own_bonds_Å": {"C1–C2": 1.44, "C2–H3": 1.1, "C2–C4": 1.42, "C4–C5": 1.4, "C5–H7": 1.09}, "bader_charge_e": -0.92, "bader_charges_e": {"C1": -0.49, "C2": -0.03, "H3": 0.07, "C4": -0.29, "C5": -0.24, "H6": -0.03, "H7": 0.08}, "work_function_eV": {"clean": 5.3, "with_it": 4.74}, "d_band_centre_of_the_bonded_atoms_when_clean_eV": -1.46, "largest_move_of_a_slab_atom_Å": 0.14, "wavenumbers_cm-1": "830i 225 245 284 356 436 468 481 529 571 628 809 836 947 1095 1114 1227 1454 1780 3030 3040", "structure_Å": "C1 0.00 0.00 1.26; C2 0.80 -0.81 2.15; H3 1.36 -0.41 3.00; C4 0.94 -2.14 1.68; C5 1.65 -3.34 1.79; H6 3.17 -3.26 1.76; H7 1.56 -4.03 2.64; Ru(s) -1.35 -0.87 0.05; Ru(s) 1.52 -0.81 0.05; Ru(s) 0.12 1.61 0.10; Ru(s) 0.10 -3.18 0.11; Ru(s) 2.87 -3.23 0.10"}}, "run_times": ["a search for a fragment's poses with the learned potential PET-MAD (71 atoms): 142 s on 16 vCPUs (AMD EPYC).", "a search for a step's saddles with the learned potential PET-MAD (71 atoms): 315 s on 16 vCPUs (AMD EPYC).", "rev-vdW-DF2 search for a saddle and its ends in our DFT code, with the learned potential PET-MAD choosing the steps (71 atoms): 459 s on 16 vCPUs (AMD EPYC).", "rev-vdW-DF2 relaxation of a slab in our DFT code (64 atoms): 29 s on 16 vCPUs (AMD EPYC).", "rev-vdW-DF2 single point on a slab in our DFT code, with a search for lower electronic states, 3 runs (64 to 71 atoms): 16 to 310 s each on 16 vCPUs (AMD EPYC).", "r²SCAN+rVV10 single point on a slab in our DFT code, with a search for lower electronic states, 2 runs (64 to 71 atoms): 130 to 182 s each on 16 vCPUs (AMD EPYC).", "optB88-vdW single point on a slab in our DFT code, with a search for lower electronic states, 2 runs (64 to 71 atoms): 32 to 62 s each on 16 vCPUs (AMD EPYC).", "RPBE single point on a slab in our DFT code, with a search for lower electronic states, 2 runs (64 to 71 atoms): 24 to 58 s each on 16 vCPUs (AMD EPYC).", "searches for saddles and their ends with a learned potential, and not DFT (71 atoms): 18 s on one shared H100.", "rev-vdW-DF2 force constants of an adsorbate by finite differences in our DFT code, 2 runs (71 atoms): 268 to 455 s each on 16 vCPUs (AMD EPYC)."]}